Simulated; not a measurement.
{"formula": "ZnSO4·7H2O", "space_group": "P2_12_12_1", "property": "the elastic constants, and the bulk, shear and Young's moduli, in a hybrid", "method": {"name": "small strains in a hybrid, starting from the crystal as relaxed in B3LYP", "program": "dft", "run_in": "B3LYP", "as_run": ["The DFT code strained the relaxed crystal in B3LYP. Its stresses are corrected for a coarse k-mesh by runs of r²SCAN."], "in_general": "The crystal is strained slightly along each independent direction, in the hybrid that relaxed it and its own magnetic order. Each cell's atoms are relaxed on a coarse k-mesh, and r²SCAN's change of stress on a fine one corrects for that, except in a magnetic or correlated insulator, or where a strain nearly closes r²SCAN's gap. The moduli are Hill's means at 0 K. The DFT code relaxes the crystal and each strained cell's atoms, and gives the stresses. Our own scripts combine them and fit the constants."}, "notes": ["The DFT code strained the relaxed crystal in B3LYP. Its stresses are corrected for a coarse k-mesh by runs of r²SCAN."], "values": {"bulk_modulus_in_GPa": 24, "shear_modulus_in_GPa": 12, "Young's_modulus_in_GPa": 30}, "structure": {"cell": {"a": 6.829, "b": 12.048, "c": 12.261}, "sites": [["Zn", "4a", 0.0379, 0.0814, 0.3921], ["H", "4a", -0.014, 0.5167, 0.3724], ["H", "4a", 0.0241, 0.8966, 0.5249], ["H", "4a", 0.0317, 0.6364, 0.8944], ["H", "4a", 0.0414, 0.5634, 0.4868], ["H", "4a", 0.1011, 0.2671, 0.2768], ["H", "4a", 0.1286, 0.7651, 0.1998], ["H", "4a", 0.1052, 0.9031, -0.0041], ["H", "4a", 0.2275, 0.5842, 0.9433], ["H", "4a", 0.1751, 0.7802, 0.9665], ["H", "4a", 0.1997, 0.8819, 0.4436], ["H", "4a", 0.1927, 0.4208, 0.7253], ["H", "4a", 0.1987, 0.9196, 0.7245], ["H", "4a", 0.2429, 0.5433, 0.6857], ["H", "4a", 0.2562, 0.9553, 0.2447], ["S", "4a", 0.0034, 0.2186, 0.8184], ["O", "4a", -0.0009, 0.2398, 0.3261], ["O", "4a", 0.0121, 0.3419, 0.8219], ["O", "4a", 0.055, 0.4987, 0.4396], ["O", "4a", 0.0697, 0.1716, 0.923], ["O", "4a", 0.0759, 0.9216, 0.4553], ["O", "4a", 0.1129, 0.6307, 0.9596], ["O", "4a", 0.1335, 0.1775, 0.7284], ["O", "4a", 0.1992, 0.682, 0.7047], ["O", "4a", 0.1954, 0.0292, 0.2442], ["O", "4a", 0.2031, 0.8588, 0.9571], ["O", "4a", 0.2314, 0.536, 0.1734]], "relaxed_in": "B3LYP", "starting_structure": "a measured one from the Crystallography Open Database"}, "notes_on_the_results": {"notes": ["Elastic constants in GPa (atoms relaxed under strains of about 1%, x along a and y in the plane of a and b): C₁₁ = 37.6, C₁₂ = 18.4, C₁₃ = 16.9, C₂₂ = 42.4, C₂₃ = 16.3, C₃₃ = 32.2, C₄₄ = 11.0, C₅₅ = 10.4, C₆₆ = 17.8.", "A polycrystal, by Hill's mean: bulk modulus 23.7 GPa, shear modulus 11.6 GPa, Young's modulus 29.8 GPa, Poisson's ratio 0.29.", "Held at B3LYP's lattice and not its own, and with its atoms relaxed, r²SCAN gives a bulk modulus of 18.6 GPa and a shear modulus of 10.3 GPa."]}, "run_times": {"this_calculation": ["r²SCAN relaxation in a fixed cell for the elastic constants, 7 runs (108 atoms, 24 k-points, 6 steps): 70 s to 2.9 min each on 16 vCPUs, summing to 14 min.", "B3LYP relaxation in a fixed cell for the elastic constants, 6 runs (108 atoms, 2 k-points): from 27 s (5 steps) to 60 s (6 steps) on 16 vCPUs, summing to 4.5 min.", "r²SCAN single point for the elastic constants, 6 runs (108 atoms, 2 k-points): 15 to 16 s each on 4 vCPUs (AMD EPYC), summing to 91 s.", "r²SCAN single point for the elastic constants, 6 runs (108 atoms, 24 k-points): 21 to 46 s each on 16 vCPUs, summing to 2.7 min.", "Together these used 5.7 vCPU-hours."]}}